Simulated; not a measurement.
{"formula": "WB3", "space_group": "R-3m", "property": "shifts of the vibrations at Γ with pressure", "method": {"name": "harmonic modes at Γ, from force constants by perturbation theory in r²SCAN, in cells with 2% less and more volume, with the shape and atoms relaxed", "program": "The DFT code, with our own scripts for the modes and their slopes", "known_error": "In our only test on a metal, Sb, the slope was nearly twice the measured one, while in 14 insulators without moments, half of 62 measured slopes, all under 10 cm⁻¹ per GPa, were met within 0.4."}, "notes": ["A Grüneisen parameter is −d ln ν/d ln V, and a slope is that times the frequency over the bulk modulus, both at zero pressure and 0 K.", "In our tests on 20 non-magnetic metals in r²SCAN, 1.5 times the k-points along each axis changed the highest line's Grüneisen parameter by 3% or less in 18, and by 10 and 14% in the other two.", "In our tests, two codes' Grüneisen parameters differed by up to 0.15 for lines above 170 cm⁻¹, and mostly by up to 0.4 for those from 90 to 150, and none under 90 was compared.", "The k-points can move a metal's low modes far: in our tests a denser mesh raised one by half in one metal, and made a large imaginary one real in another.", "The values leave out spin–orbit coupling."], "caution": "Some of these results are doubtful; see the notes after them.", "structure": {"cell": {"a": 5.197, "c": 9.378}, "sites": [["W", "6c", 0, 0, 0.166], ["B", "18f", 0.3351, 0, 0]], "relaxed_in": "r²SCAN", "starting_structure": "a calculated one from the Open Quantum Materials Database"}, "values": {"highest_mode_slope_cm-1_per_GPa": 5.2, "highest_mode_gruneisen_parameter": 1.59, "least_gruneisen_parameter_of_modes_from_50_cm-1": 0.12, "modes": [{"frequency_cm-1": 193, "symmetry": "Eg", "allowed_in": "Raman", "gruneisen_parameter": 1.7, "slope_cm-1_per_GPa": 1.1, "kinetic_energy_and_motion": "W 100%"}, {"frequency_cm-1": 195, "symmetry": "A1g", "allowed_in": "Raman", "gruneisen_parameter": 2.23, "slope_cm-1_per_GPa": 1.5, "kinetic_energy_and_motion": "W 100%"}, {"frequency_cm-1": 421, "symmetry": "Eu", "allowed_in": "infrared", "gruneisen_parameter": 1.07, "slope_cm-1_per_GPa": 1.5, "kinetic_energy_and_motion": "B 87%"}, {"frequency_cm-1": 442, "symmetry": "A2u", "allowed_in": "infrared", "gruneisen_parameter": 1.88, "slope_cm-1_per_GPa": 2.8, "kinetic_energy_and_motion": "B 86%"}, {"frequency_cm-1": 520, "symmetry": "A2g", "allowed_in": "neither Raman nor infrared", "gruneisen_parameter": 0.12, "slope_cm-1_per_GPa": 0.2, "kinetic_energy_and_motion": "B 100%"}, {"frequency_cm-1": 544, "symmetry": "Eu", "allowed_in": "infrared", "gruneisen_parameter": 1.46, "slope_cm-1_per_GPa": 2.7, "kinetic_energy_and_motion": "B 98%"}, {"frequency_cm-1": 544, "symmetry": "Eg", "allowed_in": "Raman", "gruneisen_parameter": 0.8, "slope_cm-1_per_GPa": 1.5, "kinetic_energy_and_motion": "B 100%"}, {"frequency_cm-1": 658, "symmetry": "A1u", "allowed_in": "neither Raman nor infrared", "gruneisen_parameter": 0.82, "slope_cm-1_per_GPa": 1.8, "kinetic_energy_and_motion": "B 100%"}, {"frequency_cm-1": 684, "symmetry": "A2g", "allowed_in": "neither Raman nor infrared", "gruneisen_parameter": 1.15, "slope_cm-1_per_GPa": 2.6, "kinetic_energy_and_motion": "B 100%"}, {"frequency_cm-1": 772, "symmetry": "Eg", "allowed_in": "Raman", "gruneisen_parameter": 1.36, "slope_cm-1_per_GPa": 3.5, "kinetic_energy_and_motion": "B 100%; stretches B–B"}, {"frequency_cm-1": 792, "symmetry": "Eu", "allowed_in": "infrared", "gruneisen_parameter": 1.17, "slope_cm-1_per_GPa": 3.1, "kinetic_energy_and_motion": "B 100%; stretches B–B"}, {"frequency_cm-1": 911, "symmetry": "A2u", "allowed_in": "infrared", "gruneisen_parameter": 1.29, "slope_cm-1_per_GPa": 3.9, "kinetic_energy_and_motion": "B 99%; stretches B–B"}, {"frequency_cm-1": 949, "symmetry": "Eg", "allowed_in": "Raman", "gruneisen_parameter": 1.51, "slope_cm-1_per_GPa": 4.8, "kinetic_energy_and_motion": "B 100%; stretches B–B"}, {"frequency_cm-1": 983, "symmetry": "A1g", "allowed_in": "Raman", "gruneisen_parameter": 1.59, "slope_cm-1_per_GPa": 5.2, "kinetic_energy_and_motion": "B 100%; stretches B–B"}], "bulk_modulus_GPa": 298, "percent_change_of_axes_for_1_percent_of_volume": {"a": 0.3, "c": 0.41}}, "ground_state": {"method": "r²SCAN", "program": "dft", "energy_above_hull_meV_per_atom": 0, "magnetic_order": "none"}, "notes_on_the_results": {"notes": ["If it's really a metal, free electrons largely hide the infrared lines.", "A separate calculation of its harmonic spectrum, by frozen waves, found no imaginary mode at its own wavevectors."]}, "run_times": {"this_property": ["r²SCAN relaxation in a fixed cell, 5 runs (8 atoms, 1,350 k-points): from 3 s to 8 s (both of those: 3 steps) on 16 vCPUs, summing to 28 s.", "r²SCAN DFPT Γ-point phonons with their ground state, 3 runs (8 atoms, 1,350 k-points): 71 to 81 s each on 16 vCPUs (AMD EPYC), summing to 3.8 min.", "Together these used 69 vCPU-minutes."]}}